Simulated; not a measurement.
{"formula": "Mn3Sb(PO4)4", "space_group": "Cm", "property": "relaxed structure and formation energy", "method": {"name": "r²SCAN+U (U = 1.7 eV on Mn)", "program": "dft", "known_error": "On oxides and halides with a U in our tests, it missed measured formation enthalpies by 0.03 eV per atom and volumes by 1% on average. Its competing phases and elements may have used any of our builds. Put on one zero, their energies agreed within 0.13 meV per atom in nine of ten, but about one magnetic run in fifty ended in another state."}, "notes": ["A learned potential took the relaxation's first steps, and DFT finished it. No distortion of lower symmetry was looked for, except any that an order of spins or orbitals brings, so the crystal may be unstable against one.", "The values with spin–orbit coupling rest on a further run, with no atom moved and the spins started along c. All the others leave it out.", "The hull is built from a list of measured and predicted phases of these elements, in the same method. Most of those were relaxed by a learned potential and then loosely by DFT, which in a few left the potential's cell as it was.", "The energies of the metals with a U, and of O₂, F₂ and Cl₂, each have a shift that is fitted to measured formation enthalpies.", "A label such as Mn1 counts that element's sites, in the structure's order.", "The formation energy is relative to Mn's fitted energy, rhombohedral Sb, black P (measured enthalpies usually start from red P or else from white P, which lies higher) and O₂'s fitted energy.", "Its gap is called direct or indirect in the zone of the magnetic cell, which is twice as large as the crystal's primitive cell and folds its bands.", "In our tests on oxides, the gap in r²SCAN with a U missed measured ones by 0.5 eV on average, and was about as often too wide as too narrow.", "r²SCAN+U can choose the wrong magnetic order, or give one to a crystal that really has none."], "caution": "Some of these results are doubtful; see the notes after them.", "values": {"formation_energy_eV_per_atom": -2.239, "energy_above_hull_meV_per_atom": 69, "band_gap_eV": 0.05, "gap_is_direct": true, "least_direct_gap_eV": 0.05, "density_g_per_cm3": 3.78, "volume_Å3_per_atom": 12.19, "magnetic_order": "antiferromagnetic", "kind_of_order_is_decided_in_this_method": false, "net_moment_μB_per_formula_unit": 0.0, "formation_energy_with_spin_orbit_eV_per_atom": -2.237, "band_gap_with_spin_orbit_eV": 0.05, "dimensions_of_bonding": 3, "is_polar": true, "nearest_neighbours_Å": {"P–O": 1.49, "Mn–O": 1.87, "Sb–O": 1.95}, "neighbours": {"Mn1 and Mn2": "6 O (4 at 1.91 to 2.02 and 2 at 2.37 to 2.41 Å)", "Mn3": "6 O (5 at 1.97 to 2.21 and 1 at 2.66 Å)", "Mn4": "6 O at 1.87 to 2.33 Å", "Sb1": "6 O (2 at 1.95, 2 at 1.97 and 2 at 2.06 Å) [SbO₆ octahedron, angles 69 to 105°]", "Sb2": "6 O at 2.11 to 2.35 Å", "P1, P2, P3, P4, P5 and P6": "4 O at 1.49 to 1.61 Å", "O1, O3, O5, O7, O9, O14, O15 and O20": "1 P at 1.50 to 1.54 Å and 1 Mn at 1.87 to 1.99 Å (P–O–Mn 125 to 141°)", "O2, O4 and O6": "1 P at 1.54 to 1.58 Å and 1 Sb at 1.97 to 2.11 Å (P–O–Sb 124 to 143°)", "O8": "1 P at 1.49 Å and 1 Sb at 2.30 Å (P–O–Sb 132°)", "O10 and O13": "1 P at 1.55 to 1.61 Å, 1 Mn at 2.12 to 2.21 Å and 1 Sb at 2.06 to 2.28 Å", "O11, O12, O18 and O19": "1 P at 1.54 to 1.56 Å and 2 Mn (1 at 2.00 to 2.06 and 1 at 2.30 to 2.41 Å)", "O16": "1 P at 1.61 Å, 1 Sb at 1.95 Å (P–O–Sb 127°) and 1 Mn at 2.66 Å", "O17": "1 P at 1.53 Å, 1 Mn at 2.15 Å and 1 Sb at 2.35 Å"}, "shortest_distances_of_other_pairs_Å": {"Mn–Sb": 3.85, "Mn–Mn": 3.9}, "lowest_mixture_of_other_formulas": [{"formula": "Mn2P2O7", "space_group": "C2/m", "share_of_atoms": 0.458, "formation_energy_eV_per_atom": -2.459}, {"formula": "SbO(PO4)", "space_group": "C2/c", "share_of_atoms": 0.292, "formation_energy_eV_per_atom": -2.045, "structure_is_from": "the Materials Project"}, {"formula": "MnPO4", "space_group": "P2_1/c", "share_of_atoms": 0.25, "formation_energy_eV_per_atom": -2.34, "structure_is_by_analogy": true}], "energy_above_that_mixture_meV_per_atom": 69}, "structure": {"cell": {"a": 9.775, "b": 12.173, "c": 9.841, "beta": 92.11}, "sites": [["Mn", "2a", 0, 0, 0], ["Mn", "2a", 0.4921, 0, 0.0058], ["Mn", "4b", 0.0825, 0.2498, 0.4378], ["Mn", "4b", 0.2515, 0.2502, 0.933], ["Sb", "2a", 0.3164, 0, 0.5044], ["Sb", "2a", 0.8343, 0, 0.5156], ["P", "2a", 0.1081, 0, 0.2999], ["P", "2a", 0.2324, 0, 0.8183], ["P", "2a", 0.5983, 0, 0.3211], ["P", "2a", 0.7305, 0, 0.8231], ["P", "4b", 0.3481, 0.2379, 0.6374], ["P", "4b", 0.4955, 0.25, 0.1146], ["O", "2a", 0.1391, 0, 0.1509], ["O", "2a", 0.1958, 0, 0.6604], ["O", "2a", 0.3879, 0, 0.838], ["O", "2a", 0.444, 0, 0.3542], ["O", "2a", 0.6071, 0, 0.1684], ["O", "2a", 0.6906, 0, 0.6707], ["O", "2a", 0.8879, 0, 0.8372], ["O", "2a", 0.9577, 0, 0.3216], ["O", "4b", 0.1502, 0.25, 0.0907], ["O", "4b", 0.1752, 0.4024, 0.391], ["O", "4b", 0.1654, 0.1007, 0.8821], ["O", "4b", 0.1677, 0.3995, 0.8936], ["O", "4b", 0.1878, 0.0956, 0.3836], ["O", "4b", 0.1964, 0.2402, 0.6087], ["O", "4b", 0.378, 0.2467, 0.7898], ["O", "4b", 0.4144, 0.1271, 0.5795], ["O", "4b", 0.4259, 0.3238, 0.5563], ["O", "4b", 0.4213, 0.1504, 0.0445], ["O", "4b", 0.4243, 0.3507, 0.0461], ["O", "4b", 0.4736, 0.2483, 0.2658]], "relaxed_in": "r²SCAN+U (U = 1.7 eV on Mn)", "before_relaxation": {"source": "a calculated one from the Materials Project", "space_group": "Cm", "cell": {"a": 10.092, "b": 12.306, "c": 10.065, "beta": 91.97}, "sites": [["Mn", "2a", 0, 0, 0], ["Mn", "2a", 0.4898, 0, 0.0037], ["Mn", "4b", 0.07, 0.2483, 0.4347], ["Mn", "4b", 0.2507, 0.2497, 0.9242], ["Sb", "2a", 0.3119, 0, 0.4985], ["Sb", "2a", 0.8211, 0, 0.5034], ["P", "2a", 0.1053, 0, 0.2999], ["P", "2a", 0.238, 0, 0.816], ["P", "2a", 0.5869, 0, 0.3167], ["P", "2a", 0.7381, 0, 0.8236], ["P", "4b", 0.3394, 0.2403, 0.6287], ["P", "4b", 0.4999, 0.2507, 0.1054], ["O", "2a", 0.1324, 0, 0.1515], ["O", "2a", 0.202, 0, 0.6608], ["O", "2a", 0.3902, 0, 0.8363], ["O", "2a", 0.4353, 0, 0.3469], ["O", "2a", 0.5969, 0, 0.1655], ["O", "2a", 0.7009, 0, 0.6735], ["O", "2a", 0.8918, 0, 0.8393], ["O", "2a", 0.9591, 0, 0.3252], ["O", "4b", 0.1511, 0.2493, 0.0814], ["O", "4b", 0.1614, 0.4023, 0.3844], ["O", "4b", 0.1713, 0.1001, 0.8792], ["O", "4b", 0.1747, 0.4, 0.8922], ["O", "4b", 0.1842, 0.0958, 0.3803], ["O", "4b", 0.1919, 0.2414, 0.6007], ["O", "4b", 0.371, 0.2459, 0.7791], ["O", "4b", 0.4076, 0.1315, 0.5673], ["O", "4b", 0.4165, 0.3286, 0.5527], ["O", "4b", 0.4271, 0.1516, 0.0341], ["O", "4b", 0.4299, 0.3508, 0.0369], ["O", "4b", 0.4773, 0.25, 0.2533]]}}, "notes_on_the_results": {"notes": ["Through their 6 O, Mn1, Mn2 and Mn4 each share an edge with 1 P, and corners with 4 Mn (Mn–O–Mn 128 to 131°) and 4 P. Through its 6 O, Mn3 shares an edge with 1 P, and corners with 4 Sb and 4 P. Through its 6 O, each Sb shares an edge with 1 P, and corners with 4 Mn and 4 P. Through its 4 O, each P shares edges with 0 to 1 Mn and 0 to 1 Sb, and corners with 2 to 4 Mn and 0 to 2 Sb.", "No other structure of this formula was found to lie lower.", "The magnetic order is undecided, since the lowest states are too close to rank with confidence.", "Occupations of the d shells' natural orbitals, out of 1 for each spin, with U = 1.7 eV on Mn: Mn1, majority 1.00, 0.99 × 3, 0.56 and minority 0.19, 0.09, 0.07, 0.06, 0.04; Mn2, majority 1.00, 0.99 × 3, 0.51 and minority 0.20, 0.09, 0.07, 0.06, 0.05; Mn3, majority 1.00 × 3, 0.99, 0.89 and minority 0.12, 0.05, 0.04, 0.03 × 2; Mn4, majority 1.00, 0.99 × 3, 0.46 and minority 0.22, 0.10, 0.08, 0.06, 0.05.", "The electrons with a U may settle in several states, and this is the lowest that a search found in this cell.", "Spin–orbit coupling changes the gap by at most a third, and on average narrows the direct gaps by under a third of the least one, so the bands are taken not to be inverted by it. Its band edges weren't searched for again with spin–orbit coupling, so its gap with that may be too wide."]}, "run_times": {"relaxation_and_ground_state": ["The learned potential PET-OMat, first guess at the structure, which DFT may not use (48 atoms): 21 s on 4 vCPUs (AMD EPYC).", "r²SCAN+U single point, 58 runs (spin-polarised): from 19 s (96 atoms, 4 k-points, light settings) to 6.6 min (96 atoms, 96 k-points) on 16 vCPUs, summing to 87 min.", "r²SCAN+U search for the lowest filling of the orbitals, 2 runs (spin-polarised, light settings): 37 s (96 atoms, 4 k-points) and 83 s (48 atoms, 9 k-points) on 16 vCPUs (AMD EPYC).", "r²SCAN+U relaxation, 5 runs (spin-polarised): from 3.0 min (48 atoms, 60 k-points, 11 steps) to 9.4 min (96 atoms, 36 k-points, 10 steps) on 16 vCPUs (AMD EPYC), summing to 27 min.", "r²SCAN+U single point with band energies, 3 runs (96 atoms, spin-polarised): from 2.3 min (36 k-points, bands at 11 k-points) to 11 min (96 k-points, bands at 86 k-points) on 16 vCPUs (AMD EPYC), summing to 17 min.", "r²SCAN+U+SOC single point with band energies (96 atoms, 36 k-points, bands at 11 k-points): 8.8 min on 16 vCPUs (AMD EPYC).", "Together these used 38 vCPU-hours."]}}